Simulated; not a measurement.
{"formula": "Ca3Sn2S7", "space_group": "Pbam", "property": "Bader charges", "method": {"name": "r²SCAN, with Bader's analysis of the density", "program": "our DFT code", "known_error": "In our tests on over 100 crystals, our DFT code's and VASP's mean charges of an element differed by 0.01 e in the median, and by about 0.3 e at most, in perchlorates, where our DFT code's match a calculation with all the electrons."}, "notes": ["Sites are numbered by element in the order of the structure's list, and are given only where an element's atoms differ by 0.05 e or more.", "A Bader charge is not an oxidation state: in a salt it's usually smaller, and in an alloy it also counts how the atoms share the space.", "Our own script averages the atoms' charges, and gives any maximum of the density on a bond between two like atoms of a non-metal or metalloid to those atoms.", "The values leave out spin–orbit coupling."], "caution": "The crystal's structure or ground state is in some doubt; see the notes after the results.", "structure": {"cell": {"a": 11.305, "b": 12.496, "c": 3.857}, "sites": [["Ca", "2a", 0, 0, 0], ["Ca", "4g", 0.1132, 0.3469, 0], ["Sn", "4h", 0.2146, 0.6052, 0.5], ["S", "2d", 0, 0.5, 0.5], ["S", "4g", 0.1435, 0.7082, 0], ["S", "4h", 0.0815, 0.1767, 0.5], ["S", "4h", 0.2054, 0.9285, 0.5]], "relaxed_in": "r²SCAN", "starting_structure": "a calculated one from the Alexandria database"}, "values": {"mean_charges_e": {"Ca": 1.56, "Sn": 1.6, "S": -1.13}, "charges_of_unlike_sites_e": {"S1": -1.3, "S2": -0.93, "S3": -1.24, "S4": -1.13}, "mean_basin_volumes_Å3": {"Ca": 14.0, "Sn": 16.3, "S": 28.3}}, "ground_state": {"method": "r²SCAN", "program": "our DFT code", "energy_above_hull_meV_per_atom": 78, "magnetic_order": "none"}, "notes_on_the_results": {"notes": ["The remaining notes are on the crystal's structure and ground state.", "Another structure of this formula, one from the Materials Project in space group Ima2, lies 42 meV per atom below the crystal.", "At its size, the gap in r²SCAN is typically 20 to 40% too narrow, by our tests, and can be under half the real one."]}, "run_times": {"this_property": ["Our DFT code, r²SCAN single point with Bader charges (24 atoms, 84 k-points): 14 s on 16 vCPUs (AMD EPYC)."]}}